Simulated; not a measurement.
{"formula": "Na3OsO5", "space_group": "P3_121", "property": "effective masses", "method": {"name": "r²SCAN without spin–orbit coupling or phonons, as the bare bands' conductivity masses, averaged over each edge's carriers at 300 K", "program": "The DFT code and BoltzTraP2 26.3.1", "known_error": "We have no test on magnets or on bands as narrow as its electrons' and holes', whose masses depend strongly on the functional, and whose real carriers often hop as small polarons."}, "notes": ["A carrier's mass is the harmonic mean over directions.", "The distance to the next band is the least at one k-point, among the states within 0.1 eV of the edge.", "Spin–orbit coupling on its heavy atoms can change the masses markedly.", "The moments are held in their order, which a real crystal may have lost at 300 K. Another order, even of nearly the same energy, can halve or double a heavy mass.", "Values are capped at 50 mₑ. A heavier mass is only rough, and the interpolation's noise can make it far too light.", "The remaining notes are on the crystal's structure and ground state.", "The magnetic orders were compared without spin–orbit coupling, which is strong on Os, and can change which is lowest.", "r²SCAN can choose the wrong magnetic order, or give one to a crystal that really has none."], "caution": "Some of these results are doubtful; see the notes after them.", "values": {"electron_mass_mₑ": 27, "electron_masses_by_direction_mₑ": {"in the ab plane": 18, "along c": "over 50"}, "electron_density_of_states_mass_mₑ": 18, "effective_density_of_conduction_states_at_300_K_per_cm3": 1.9e+21, "distance_to_the_next_conduction_band_of_its_spin_eV": 0.0, "hole_mass_mₑ": 43, "hole_masses_by_direction_mₑ": {"in the ab plane": 32, "along c": "over 50"}, "hole_density_of_states_mass_mₑ": 18, "effective_density_of_valence_states_at_300_K_per_cm3": 1.9e+21, "distance_to_the_next_valence_band_of_its_spin_eV": 0.0}, "structure": {"cell": {"a": 5.514, "c": 13.358}, "sites": [["Na", "3a", 0.2721, 0, "1/3"], ["Na", "6c", 0.0964, 0.3843, 0.919], ["Os", "3b", 0.3903, 0, "5/6"], ["O", "3b", 0.7084, 0, "5/6"], ["O", "6c", 0.1622, 0.8395, 0.9403], ["O", "6c", 0.1712, 0.6601, 0.7688]], "relaxed_in": "r²SCAN", "starting_structure": "a calculated one from the Materials Project"}, "ground_state": {"method": "r²SCAN", "program": "dft", "energy_above_hull_meV_per_atom": 0, "magnetic_order": "antiferromagnetic"}, "notes_on_the_results": {"notes": ["Electrons: 18.5 mₑ in the ab plane and over 840 along c, with a harmonic mean of 27.4. Their density-of-states mass, with all bands and valleys, is 18.2 mₑ. At the edge's own wavevector, the next band of its spin lies 0.10 eV higher. Among the states within 0.1 eV of the edge, that vertical distance falls to zero.", "Holes: 32.0 mₑ in the ab plane and 130 along c, with a harmonic mean of 42.6. Their density-of-states mass, with all bands and valleys, is 18.2 mₑ. At the edge's own wavevector, the next band of its spin lies 0.02 eV lower. Among the states within 0.1 eV of the edge, that vertical distance falls to zero.", "The gap of these bands, 0.70 eV, is well under HSE06's, 1.98, so their edges may be other states than the real ones, or have other shapes.", "The magnetic cell is twice as large as the crystal's primitive cell. That folds the bands, so the next band can be the same one, brought from another wavevector.", "The remaining notes are on the crystal's structure and ground state.", "Without a U, the gap in r²SCAN of a compound with moments on an open d shell can be several times too narrow."]}, "run_times": {"this_property": ["r²SCAN single point with band energies, 5 runs (54 atoms, 98 k-points, spin-polarised): from 50 s (bands at 1 k-point) to 12 min (bands at 320 k-points) on 16 vCPUs (AMD EPYC), summing to 30 min.", "BoltzTraP2, band interpolation and Boltzmann transport (54 atoms, 24 bands, 78 irreducible k-points): 7 s on 4 vCPUs (AMD EPYC).", "Together these used 8.1 vCPU-hours."]}}